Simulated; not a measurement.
{"material": "amorphous SiO₂/largely crystalline HfO₂ with an oxide layer of 50% Ca and 50% La", "family": "dipole layers between amorphous silica and largely crystalline hafnia", "design": {"dopant": "Ca", "codopant": "La", "share": 50}, "added_cations_1e14_per_cm2": {"Ca": 3.63, "La": 3.63}, "method": "Learned potentials made this structure. NEP89 quenched the two films, and PET-MAD relaxed them, and then, with every mass set to 25 u, melted the middle of the stack at 5000 K, held it at 3200 K for 4.5 ps, cooled it to 1400 K in 9 ps and then to 100 K, and relaxed it. r²SCAN at 500 eV (PAW, Γ point, dipole correction) then relaxed it for up to 12 steps, towards 0.12 eV/Å. Atoms tagged 0 stayed where the potentials put them, and those tagged 2 moved as one body. The undoped stacks' and crystalline oxides' values were calculated beforehand in the DFT code, with the same PAW files. A threshold shift is the vacuum step of a blank, which is the same stack with a layer of HfO₂, less this stack's.", "check_against_measurements": "This method missed its check: for six elements, differences between mean shifts were 0.32 V off, where 0.25 was allowed and predicting no change gives 0.44. That supports a large change's direction, and not its size. The other quantities are unchecked. No measured shift was compared for Ca.", "limits": "There is no silicon channel, gate metal or fixed charge, and the layer was put at the interface by hand. The potentials have no explicit long-range electrostatics. PET-MAD's energies favour large dipoles more than r²SCAN's do, so it probably exaggerates differences between layers. The slab's free faces can set its gap. The melt's height is fixed by an assumed volume for each oxide, which the added thickness mostly repeats.", "note": "This is one small glass. Its step scatters from glass to glass by 0.6 to 1.2 V, depending on the layer, so only the mean of many is a prediction. A state's shares are as the DFT code divides it among the atoms, and another division would give other shares.", "zero_of_the_shifts": "The blank only adds HfO₂ to HfO₂, which should shift nothing, yet its vacuum step lies 0.26 ± 0.05 V from that of the stack with no layer, for an unknown cause. So the zero of these shifts is unsure by about that much, and those from the blank were mostly more negative than the measured ones.", "threshold_shift_of_all_cells_V": {"mean": -0.722, "standard_error": 0.076, "cells": 127, "mean_from_the_stack_with_no_layer": -0.454}, "r2SCAN": {"vacuum_step_hafnia_less_silica_eV": -0.842, "slab_gap_eV": 4.26, "highest_filled_state_shares": {"O": 0.89, "Si": 0.01, "Hf": 0.01, "La": 0.07, "Ca": 0.01}, "lowest_empty_state_shares": {"O": 0.39, "Si": 0.0, "Hf": 0.6, "La": 0.0, "Ca": 0.0}, "threshold_shift_V": -0.042, "largest_force_left_eV_per_angstrom": 0.145, "dopants": {"Ca": {"effective_coordination_number": 5.12, "oxygen_bond_angstrom": 2.328, "share_of_its_oxygens_on_Si": 0.72, "share_of_its_oxygens_on_Hf": 0.28}, "La": {"effective_coordination_number": 5.28, "oxygen_bond_angstrom": 2.391, "share_of_its_oxygens_on_Si": 0.3, "share_of_its_oxygens_on_Hf": 0.75}}, "Si_O_Si_bridges": 44, "oxygens_on_one_Si": 9, "O_O_bonds": 0}, "structure_from_the_learned_potentials": {"cell_angstrom": [10.5, 10.5, 29.0], "elements": "O Si O O O O Si O O O Si O O Si O O Si Si Si O O Si O O O Si Si O Si O O O Si O O Si Si O O Si O Si O Si O O O O Si Si O O Si O O Si O O Si O O O O O O O Si O O O Si O O O Hf O O O O O Hf O O Hf O O Hf O O O Hf O O O Hf O O O Hf O Hf O O O O O O O O O O O Hf O O Hf Hf Hf O O Hf O O Hf Hf Hf Hf Hf Hf Hf O O O Hf Hf Hf O O O O O O Hf O O O O O La La La O Ca O Ca La Ca O O Ca O O", "tags": "010010001011001101110100101100110100100110001000000100100001011101101111112212221112112212212112212111222112122222112122222121222111111121111212111111111111111111", "positions_angstrom": [[7.891, 5.193, 6.42], [9.276, 1.737, 10.804], [6.822, 0.282, 8.149], [1.609, 0.13, 8.1], [1.938, 2.061, 10.274], [0.536, 1.276, 5.978], [8.693, 3.921, 7.084], [8.406, 7.182, 8.121], [6.15, 9.413, 12.342], [0.491, 7.145, 8.013], [9.0, 4.626, 10.194], [7.834, 1.801, 9.932], [2.058, 3.404, 5.47], [9.74, 7.282, 9.06], [9.707, 6.105, 10.204], [7.103, 8.86, 9.947], [4.563, 2.6, 8.358], [2.532, 8.053, 11.756], [9.494, 4.061, 14.717], [7.439, 4.716, 10.698], [5.439, 8.671, 7.853], [10.122, 9.291, 11.296], [3.94, 5.146, 5.331], [1.858, 6.798, 5.74], [2.696, 4.849, 9.713], [4.308, 0.776, 6.03], [6.143, 5.657, 11.1], [10.308, 0.405, 11.511], [6.03, 9.64, 9.003], [7.02, 7.79, 5.947], [8.111, 3.225, 14.714], [0.225, 2.909, 14.489], [7.302, 1.797, 8.416], [9.927, 8.719, 9.791], [4.41, 7.724, 5.585], [0.564, 7.515, 6.417], [7.228, 8.522, 11.527], [9.622, 7.086, 5.789], [4.414, 2.258, 5.281], [2.853, 3.445, 10.542], [8.371, 1.689, 12.231], [1.221, 1.483, 8.902], [6.127, 2.892, 8.456], [3.434, 6.524, 6.067], [5.399, 4.763, 12.187], [3.928, 3.719, 7.404], [5.436, 10.142, 5.672], [4.317, 1.161, 7.621], [8.194, 6.815, 6.541], [3.628, 3.622, 5.815], [8.135, 2.38, 7.132], [3.45, 9.41, 12.034], [0.884, 2.815, 6.399], [3.536, 6.479, 7.677], [10.159, 1.413, 9.334], [1.424, 10.497, 6.478], [8.848, 4.271, 8.644], [2.868, 0.084, 5.742], [5.616, 8.594, 6.236], [2.676, 7.169, 13.092], [0.703, 9.109, 6.159], [6.801, 6.991, 11.732], [2.713, 3.65, 12.108], [5.011, 10.299, 10.11], [10.112, 3.799, 6.31], [4.243, 2.799, 9.941], [3.565, 6.191, 9.319], [1.507, 2.741, 7.915], [5.125, 6.011, 9.839], [0.987, 8.632, 11.88], [4.844, 10.243, 11.768], [2.922, 7.378, 10.304], [5.175, 9.009, 18.807], [8.362, 0.869, 17.993], [10.092, 0.536, 22.19], [8.344, 9.92, 21.903], [10.127, 0.739, 20.012], [6.592, 9.598, 23.714], [8.343, 7.196, 21.71], [8.34, 1.947, 21.703], [9.97, 4.525, 18.264], [3.006, 3.255, 19.22], [1.369, 5.622, 17.977], [4.841, 8.45, 23.292], [10.075, 5.85, 20.049], [6.464, 3.455, 19.993], [1.341, 8.452, 23.295], [1.341, 4.674, 21.905], [6.631, 0.195, 15.994], [4.841, 9.921, 21.9], [8.341, 3.198, 23.289], [3.028, 2.809, 16.3], [8.342, 4.671, 21.903], [8.345, 5.972, 18.122], [8.514, 7.303, 19.572], [3.093, 1.905, 23.659], [3.096, 7.156, 23.668], [8.198, 3.483, 18.132], [6.592, 5.785, 22.194], [3.132, 0.764, 20.024], [1.194, 1.874, 15.982], [0.683, 2.924, 17.676], [4.839, 4.673, 21.904], [6.588, 7.157, 23.662], [6.591, 1.906, 23.657], [3.115, 6.002, 20.144], [7.872, 8.741, 18.371], [4.838, 7.198, 21.708], [1.604, 0.585, 17.862], [4.839, 1.947, 21.703], [10.088, 1.904, 23.662], [1.341, 9.922, 21.902], [3.091, 0.536, 22.188], [1.338, 7.2, 21.713], [5.194, 3.52, 17.721], [8.402, 2.068, 19.603], [8.343, 8.45, 23.294], [3.34, 4.485, 17.433], [3.09, 9.598, 23.715], [1.338, 1.949, 21.705], [4.84, 3.198, 23.289], [10.093, 9.596, 23.718], [10.089, 7.154, 23.671], [1.355, 6.909, 19.567], [10.091, 5.788, 22.197], [1.274, 1.992, 19.48], [1.34, 3.2, 23.291], [6.593, 0.534, 22.187], [3.09, 5.788, 22.196], [6.657, 10.319, 18.016], [10.334, 8.238, 19.376], [4.844, 5.959, 18.023], [6.606, 0.825, 19.957], [6.626, 4.755, 18.499], [4.657, 7.224, 19.542], [4.799, 2.283, 19.542], [6.591, 4.346, 23.717], [6.555, 6.303, 20.008], [2.314, 0.993, 14.477], [10.131, 3.249, 19.871], [3.046, 5.392, 15.659], [10.091, 4.345, 23.719], [3.368, 10.03, 18.244], [3.089, 4.346, 23.719], [8.73, 8.866, 12.08], [3.642, 9.853, 16.282], [10.226, 0.514, 15.652], [9.862, 5.308, 13.788], [4.594, 1.291, 15.486], [10.084, 9.736, 17.638], [8.365, 1.002, 14.474], [0.729, 8.348, 16.026], [6.331, 2.678, 11.608], [9.765, 3.392, 10.94], [2.231, 9.274, 14.677], [0.882, 6.277, 15.358], [1.36, 1.947, 12.691], [4.894, 1.134, 12.545], [9.846, 4.676, 16.213], [3.644, 5.194, 13.474], [4.848, 0.979, 17.975], [2.743, 8.253, 18.964]]}, "structure_after_r2SCAN": {"cell_angstrom": [10.5, 10.5, 29.0], "elements": "O Si O O O O Si O O O Si O O Si O O Si Si Si O O Si O O O Si Si O Si O O O Si O O Si Si O O Si O Si O Si O O O O Si Si O O Si O O Si O O Si O O O O O O O Si O O O Si O O O Hf O O O O O Hf O O Hf O O Hf O O O Hf O O O Hf O O O Hf O Hf O O O O O O O O O O O Hf O O Hf Hf Hf O O Hf O O Hf Hf Hf Hf Hf Hf Hf O O O Hf Hf Hf O O O O O O Hf O O O O O La La La O Ca O Ca La Ca O O Ca O O", "tags": "010010001011001101110100101100110100100110001000000100100001011101101111112212221112112212212112212111222112122222112122222121222111111121111212111111111111111111", "positions_angstrom": [[7.891, 5.193, 6.42], [9.261, 1.65, 10.693], [6.822, 0.282, 8.149], [1.609, 0.13, 8.1], [1.893, 2.079, 10.273], [0.536, 1.276, 5.978], [8.693, 3.921, 7.084], [8.406, 7.182, 8.121], [6.275, 9.44, 12.317], [0.491, 7.145, 8.013], [9.022, 4.596, 10.202], [7.808, 1.827, 9.919], [2.058, 3.404, 5.47], [9.74, 7.282, 9.06], [9.722, 6.094, 10.2], [7.142, 8.872, 9.911], [4.563, 2.6, 8.358], [2.574, 7.984, 11.687], [8.871, 3.668, 14.309], [7.464, 4.689, 10.7], [5.439, 8.671, 7.853], [10.174, 9.302, 11.21], [3.94, 5.146, 5.331], [1.858, 6.798, 5.74], [2.74, 4.833, 9.724], [4.308, 0.776, 6.03], [6.17, 5.646, 11.045], [10.381, 0.391, 11.326], [6.03, 9.64, 9.003], [7.02, 7.79, 5.947], [7.412, 2.963, 14.138], [-0.508, 2.405, 14.361], [7.302, 1.797, 8.416], [9.925, 8.733, 9.726], [4.41, 7.724, 5.585], [0.564, 7.515, 6.417], [7.298, 8.504, 11.474], [9.622, 7.086, 5.789], [4.414, 2.258, 5.281], [2.868, 3.422, 10.552], [8.409, 1.445, 12.124], [1.221, 1.483, 8.902], [6.127, 2.892, 8.456], [3.434, 6.524, 6.067], [5.391, 4.787, 12.128], [3.928, 3.719, 7.404], [5.436, 10.142, 5.672], [4.317, 1.161, 7.621], [8.194, 6.815, 6.541], [3.628, 3.622, 5.815], [8.135, 2.38, 7.132], [3.59, 9.238, 12.042], [0.884, 2.815, 6.399], [3.536, 6.479, 7.677], [10.124, 1.415, 9.213], [1.424, 10.497, 6.478], [8.848, 4.271, 8.644], [2.868, 0.084, 5.742], [5.616, 8.594, 6.236], [2.524, 7.006, 12.949], [0.703, 9.109, 6.159], [6.84, 6.985, 11.672], [2.673, 3.636, 12.113], [5.005, 10.258, 10.107], [10.112, 3.799, 6.31], [4.22, 2.746, 9.935], [3.602, 6.165, 9.295], [1.507, 2.741, 7.915], [5.175, 6.005, 9.774], [1.043, 8.647, 11.786], [4.895, 10.178, 11.752], [2.956, 7.38, 10.218], [4.596, 8.408, 18.188], [7.795, 0.335, 17.378], [9.515, -0.08, 21.652], [7.768, 9.304, 21.366], [9.533, 0.151, 19.469], [6.016, 8.982, 23.177], [7.766, 6.58, 21.173], [7.763, 1.331, 21.166], [9.361, 4.001, 17.783], [2.418, 2.664, 18.81], [0.788, 5.053, 17.484], [4.265, 7.834, 22.754], [9.498, 5.276, 19.521], [5.931, 2.843, 19.507], [0.764, 7.836, 22.758], [0.764, 4.058, 21.368], [6.043, -0.366, 15.48], [4.264, 9.305, 21.363], [7.764, 2.582, 22.752], [2.45, 2.326, 15.944], [7.766, 4.055, 21.366], [7.722, 5.417, 17.649], [7.922, 6.742, 19.07], [2.516, 1.289, 23.122], [2.52, 6.54, 23.13], [7.619, 2.916, 17.599], [6.015, 5.169, 21.657], [2.569, 0.156, 19.505], [0.688, 1.331, 15.626], [0.075, 2.43, 17.209], [4.263, 4.057, 21.367], [6.012, 6.541, 23.125], [6.014, 1.29, 23.12], [2.547, 5.396, 19.578], [7.31, 8.194, 17.883], [4.261, 6.582, 21.17], [1.022, 0.086, 17.401], [4.263, 1.331, 21.166], [9.511, 1.288, 23.125], [0.764, 9.306, 21.365], [2.514, -0.08, 21.651], [0.762, 6.584, 21.176], [4.598, 2.946, 17.304], [7.82, 1.486, 19.062], [7.766, 7.834, 22.756], [2.755, 3.973, 17.083], [2.514, 8.982, 23.178], [0.761, 1.333, 21.168], [4.263, 2.582, 22.752], [9.516, 8.98, 23.181], [9.512, 6.538, 23.134], [0.784, 6.358, 19.051], [9.514, 5.172, 21.66], [0.684, 1.458, 19.004], [0.763, 2.584, 22.754], [6.017, -0.082, 21.65], [2.514, 5.172, 21.659], [6.083, 9.742, 17.47], [9.746, 7.663, 18.923], [4.319, 5.408, 17.519], [6.049, 0.214, 19.411], [6.051, 4.17, 18.033], [4.083, 6.663, 19.021], [4.23, 1.685, 19.04], [6.014, 3.73, 23.18], [5.969, 5.72, 19.512], [1.791, 0.736, 13.981], [9.516, 2.68, 19.388], [2.572, 4.905, 15.33], [9.514, 3.729, 23.182], [2.8, 9.467, 17.724], [2.513, 3.73, 23.182], [8.814, 8.823, 12.033], [2.916, 9.401, 15.758], [9.878, -0.185, 15.111], [9.456, 4.748, 13.278], [4.005, 0.819, 14.979], [9.522, 9.181, 17.229], [7.915, 0.592, 14.252], [0.153, 7.736, 15.717], [6.497, 2.747, 11.913], [9.771, 3.308, 10.898], [1.308, 9.013, 14.275], [0.441, 5.751, 14.931], [0.945, 2.208, 12.542], [4.911, 1.061, 12.552], [9.156, 4.369, 15.758], [3.674, 5.176, 13.454], [4.282, 0.399, 17.466], [2.179, 7.696, 18.488]]}, "run_times": ["melt and quench of 2 cells with the learned potential PET-MAD, 64 runs (162 atoms): 2,109 to 5,651 s each on 4 vCPUs (AMD EPYC, Intel Xeon).", "r²SCAN relaxation, 128 runs (162 atoms): 99 to 1,797 s each on 16 vCPUs (AMD EPYC, Intel Xeon).", "HSE06 single point, 4 runs (162 atoms): 420 to 709 s each on 16 vCPUs (AMD EPYC)."]}